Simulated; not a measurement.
{"material": "TiAl₂ on 3C-SiC(110)", "family": "contacts to silicon carbide", "design": {"semiconductor": "3C-SiC", "face": "(110)", "contact": "TiAl2"}, "name": "TiAl₂ on 3C-SiC(110)", "semiconductor": "3C-SiC", "semiconductor_face": "(110)", "contact": "TiAl2", "contact_structure": "relaxed from COD 1528043", "contact_space_group": "Cmmm", "spin": "none, so any magnetic order is left out", "terminating_element": null, "segregated_element": null, "method": "Periodic cells of alternating semiconductor and contact, each with two interfaces and its own orientation of the contact, which takes the strain. The learned potential PET-MAD chose each cell's endings and arrangement. Our DFT code then relaxed all but the semiconductor's middle in r²SCAN (PAW, 480 eV). A barrier joins r²SCAN's Fermi level to the bulk's HSE06 band edges through the electrostatic potential in that middle, with spin–orbit coupling in the valence edge. It and the interface energy are means of the cell's two interfaces. The interface energy is against the bulk semiconductor and the strained contact, whose strain energy is the learned potential's, at the chemical potentials given, which are in the middle of any range that is left free, and against the pure element for any added atoms. That with no reservoir has each cell at the potentials that favour it least, of those that the two crystals allow. A relaxation has settled once its forces are under 0.12 eV/Å and the next step promises under 0.03 eV, or once they are under 0.35 eV/Å and two steps have gained under 0.03 eV.", "check_against_measurements": {"summary": "This method failed its comparison with measurements on such contacts. Against 8 published barriers of cleanly laid or reacted contacts on bare 6H-SiC, it was 0.39 eV off (root mean square), and 0.18 eV too high on average. Seven more, on oxygen-covered 3C-SiC, were 0.71 eV too low. Over all 15, the difference between two contacts was 0.51 eV off, which is worse than the 0.41 eV of predicting none, and had the right sign in only 12 of 23 pairs that differ by 0.2 eV or more. Most compounds, and interface energies, are unchecked. The calculated gaps are 0.11 to 0.14 eV under the measured ones in Hara's thesis (Kyoto University). So these values are this method's, and aren't known to be a real contact's.", "properties": {}}, "notes": ["every interface is clean and at 0 K; the search lets the outer 3 to 4 Å of each crystal mix, which for a reactive metal can take up most or all of the contact, as that may be only 11 Å thick", "the search is short and can miss the lowest arrangement, and the barriers have no image lowering or band bending", "the k-mesh is shifted to leave out the zone's centre, so states at a band's very edge aren't sampled; a negative barrier means that the Fermi level lies in the band, and its size is rough", "VASP supplied the band edges' small steps from the k-mesh to the true extrema, and the spin–orbit shift"], "electron_barrier_eV": 0.48, "hole_barrier_eV": 1.74, "hse06_band_gap_eV": 2.22, "interface_energy_J_per_m2": 2.46, "interface_energy_with_no_reservoir_J_per_m2": 2.65, "values_are": "means over the cells", "cells_without_a_result": 0, "barrier_standard_error_eV": 0.19, "barrier_standard_error_is": "from the 0.27 eV by which such a contact's cells usually scatter", "chemical_potentials_against_the_elements_eV": {"Si": -0.36, "C": -0.36, "Ti": -0.71, "Al": -0.36}, "cells": [{"contact_face": "(111)", "contact_strains_percent": [3.0, -6.1], "area_angstrom2": 67.0, "formula": "C60Al36Si60Ti20", "electron_barrier_eV": 0.36, "hole_barrier_eV": 1.86, "interface_energy_J_per_m2": 2.44, "k_mesh": [6, 2, 1], "largest_force_eV_per_angstrom": 0.086, "relaxation_settled": true, "thickest_mixed_layer_angstrom": 0.0, "contact_atoms": 56, "contact_atoms_over_3.6_angstrom_from_the_semiconductors": 36, "structure_from_the_learned_potential": {"lattice_angstrom": [[-3.079, 4.354, 0.0], [-9.236, -8.707, 0.0], [3.557, 1.008, 31.81]], "species": ["Al", "Ti", "Al", "Ti", "Al", "Al", "Al", "Al", "Al", "Al", "Ti", "Ti", "Ti", "Al", "Al", "Ti", "Si", "Si", "C", "C", "C", "C", "C", "Si", "Si", "Si", "C", "C", "Si", "Si", "C", "Si", "C", "Si", "Si", "C", "Si", "C", "Si", "C", "Si", "C", "Si", "C", "Si", "C", "Si", "C", "Si", "C", "Si", "C", "Si", "C", "Si", "C", "Si", "C", "Si", "C", "Si", "C", "Si", "C", "Si", "C", "Si", "C", "Si", "C", "Si", "C", "Si", "C", "Si", "C", "Si", "C", "Si", "C", "Si", "C", "Si", "C", "Si", "C", "Si", "C", "Si", "C", "Si", "C", "Si", "C", "Si", "C", "Si", "C", "Si", "C", "Si", "C", "Si", "C", "Si", "C", "Si", "C", "Si", "C", "Si", "C", "Si", "C", "Si", "C", "Si", "C", "Si", "C", "C", "C", "Si", "Si", "Si", "C", "Si", "Si", "C", "C", "Si", "C", "C", "C", "Si", "Si", "Ti", "Ti", "Al", "Al", "Ti", "Ti", "Al", "Al", "Al", "Al", "Al", "Al", "Ti", "Ti", "Al", "Al", "Ti", "Ti", "Al", "Al", "Al", "Al", "Al", "Al", "Al", "Al", "Ti", "Ti", "Ti", "Ti", "Al", "Al", "Al", "Al", "Al", "Al", "Al", "Al", "Ti", "Ti"], "cartesian_positions_angstrom": [[-6.984, -2.706, -12.799], [-0.525, -0.411, -12.738], [-2.269, 1.647, -12.496], [-5.243, -4.779, -12.651], [-10.101, -4.786, -11.94], [-5.654, -0.314, -11.978], [-4.098, -2.519, -11.87], [-8.603, -6.94, -11.674], [-4.559, 2.009, -11.05], [-8.997, -2.418, -10.908], [-7.689, -4.671, -10.447], [-3.362, -0.373, -10.525], [-6.225, -2.15, -10.349], [-0.85, 0.175, -10.102], [-4.872, -4.389, -9.863], [-10.631, -4.244, -9.425], [-1.501, 2.041, -8.545], [-4.592, 2.217, -8.532], [-3.008, 3.3, -8.52], [-6.275, -1.126, -8.513], [-9.213, -5.384, -8.484], [-3.071, -1.07, -8.491], [-6.151, -5.353, -8.442], [-4.596, -2.146, -8.438], [-7.674, -6.382, -8.396], [-7.824, -2.272, -8.416], [-4.62, 1.08, -6.994], [-10.77, -3.289, -6.954], [-6.175, -0.016, -6.983], [-3.082, -0.01, -6.967], [-1.532, 1.071, -6.924], [-0.002, -0.019, -6.926], [-4.615, -3.25, -6.902], [-6.153, -4.317, -6.906], [-9.221, -4.364, -6.891], [-7.715, -3.284, -6.863], [-7.696, -2.161, -5.364], [-9.242, -5.461, -5.383], [-4.61, -2.163, -5.375], [-6.159, -5.439, -5.387], [-4.628, 2.167, -5.408], [-6.154, -1.078, -5.407], [-1.543, 2.165, -5.386], [-3.074, -1.079, -5.4], [-7.691, -6.529, -5.385], [-3.077, 3.252, -5.397], [-6.157, 0.0, -3.848], [-7.696, -3.265, -3.848], [-3.079, 0.0, -3.848], [-4.618, -3.265, -3.848], [-3.079, 4.354, -3.848], [-4.618, 1.088, -3.848], [-9.236, -4.354, -3.848], [-1.539, 1.088, -3.848], [-6.157, -4.354, -3.848], [-10.775, -3.265, -3.848], [-4.618, 2.177, -2.309], [-6.157, -1.088, -2.309], [-1.539, 2.177, -2.309], [-3.079, -1.088, -2.309], [-7.696, -6.531, -2.309], [-3.079, 3.265, -2.309], [-7.696, -2.177, -2.309], [-9.236, -5.442, -2.309], [-4.618, -2.177, -2.309], [-6.157, -5.442, -2.309], [-3.079, 4.354, -0.77], [-4.618, 1.088, -0.77], [-9.236, -4.354, -0.77], [-1.539, 1.088, -0.77], [-6.157, -4.354, -0.77], [-10.775, -3.265, -0.77], [-6.157, 0.0, -0.77], [-7.696, -3.265, -0.77], [-3.079, 0.0, -0.77], [-4.618, -3.265, -0.77], [-7.696, -6.531, 0.77], [-3.079, 3.265, 0.77], [-7.696, -2.177, 0.77], [-9.236, -5.442, 0.77], [-4.618, -2.177, 0.77], [-6.157, -5.442, 0.77], [-4.618, 2.177, 0.77], [-6.157, -1.088, 0.77], [-10.775, -6.531, 0.77], [-3.079, -1.088, 0.77], [-6.157, -4.354, 2.309], [-10.775, -3.265, 2.309], [-6.157, 0.0, 2.309], [-7.696, -3.265, 2.309], [-3.079, 0.0, 2.309], [-4.618, -3.265, 2.309], [-3.079, 4.354, 2.309], [-4.618, 1.088, 2.309], [-9.236, -4.354, 2.309], [-1.539, 1.088, 2.309], [-4.618, -2.177, 3.848], [-6.157, -5.442, 3.848], [-4.618, 2.177, 3.848], [-6.157, -1.088, 3.848], [-1.539, 2.177, 3.848], [-3.079, -1.088, 3.848], [-7.696, -6.531, 3.848], [-3.079, 3.265, 3.848], [-7.696, -2.177, 3.848], [-9.236, -5.442, 3.848], [-3.074, 0.0, 5.374], [-4.617, -3.281, 5.375], [-3.068, 4.362, 5.371], [-4.621, 1.071, 5.373], [-9.238, -4.342, 5.411], [-1.531, 1.09, 5.407], [-6.165, -4.36, 5.386], [-10.779, -3.252, 5.404], [-6.162, -0.009, 5.383], [-7.697, -3.263, 5.406], [-4.611, 2.164, 6.88], [-3.074, 3.227, 6.881], [-4.645, -2.209, 6.902], [-6.158, -1.111, 6.912], [-6.164, -5.454, 6.93], [-3.082, -1.127, 6.915], [-10.744, -6.518, 6.956], [-7.696, -2.187, 6.962], [-7.713, -6.515, 6.967], [-9.234, -5.403, 6.999], [-3.083, 0.097, 8.34], [-3.07, 4.308, 8.399], [-4.641, 1.104, 8.427], [-4.612, -3.276, 8.454], [-6.143, -4.362, 8.479], [-10.847, -3.227, 8.499], [-1.515, 1.139, 8.505], [-7.661, -3.194, 8.574], [-6.104, -0.185, 8.558], [-9.278, -4.256, 8.606], [-3.131, -2.124, 9.37], [-9.12, -6.594, 9.912], [-3.452, 2.036, 9.961], [-8.392, -1.85, 10.043], [-5.8, -2.483, 10.368], [-1.593, -0.014, 10.391], [-11.135, -4.677, 10.95], [-6.763, 0.044, 11.092], [-8.396, -4.43, 11.512], [-4.044, -0.359, 11.504], [-10.155, -2.374, 11.884], [-5.309, 2.082, 11.929], [-2.606, 1.935, 12.63], [-7.433, -2.221, 12.718], [-5.815, -4.363, 12.613], [-0.801, -0.093, 12.86], [-10.472, -4.304, 13.7], [-5.854, 0.034, 13.671], [-4.526, -2.267, 13.527], [-9.089, -6.538, 13.648], [-7.874, -4.254, 14.495], [-3.198, 0.016, 14.427], [-9.409, -2.067, 14.55], [-4.691, 2.23, 14.565], [-1.953, 2.368, 15.402], [-6.585, -1.976, 15.398], [-5.187, -4.234, 15.458], [-0.537, 0.128, 15.502], [-8.375, -6.194, 16.366], [-3.784, -1.871, 16.277], [-5.439, 0.239, 16.384], [-10.057, -4.105, 16.404], [-8.792, -1.805, 17.324], [-4.203, 2.539, 17.284], [-7.255, -4.001, 17.25], [-2.685, 0.354, 17.204], [-9.045, -8.2, 18.2], [-4.442, -3.904, 18.183], [-6.119, -1.789, 18.102], [-10.754, -6.129, 18.131]]}, "structure_relaxed_in_r2scan": {"lattice_angstrom": [[-3.079, 4.354, 0.0], [-9.236, -8.707, 0.0], [3.459, 1.082, 31.926]], "species": ["Al", "Ti", "Al", "Ti", "Al", "Al", "Al", "Al", "Al", "Al", "Ti", "Ti", "Ti", "Al", "Al", "Ti", "Si", "Si", "C", "C", "C", "C", "C", "Si", "Si", "Si", "C", "C", "Si", "Si", "C", "Si", "C", "Si", "Si", "C", "Si", "C", "Si", "C", "Si", "C", "Si", "C", "Si", "C", "Si", "C", "Si", "C", "Si", "C", "Si", "C", "Si", "C", "Si", "C", "Si", "C", "Si", "C", "Si", "C", "Si", "C", "Si", "C", "Si", "C", "Si", "C", "Si", "C", "Si", "C", "Si", "C", "Si", "C", "Si", "C", "Si", "C", "Si", "C", "Si", "C", "Si", "C", "Si", "C", "Si", "C", "Si", "C", "Si", "C", "Si", "C", "Si", "C", "Si", "C", "Si", "C", "Si", "C", "Si", "C", "Si", "C", "Si", "C", "Si", "C", "Si", "C", "Si", "C", "C", "C", "Si", "Si", "Si", "C", "Si", "Si", "C", "C", "Si", "C", "C", "C", "Si", "Si", "Ti", "Ti", "Al", "Al", "Ti", "Ti", "Al", "Al", "Al", "Al", "Al", "Al", "Ti", "Ti", "Al", "Al", "Ti", "Ti", "Al", "Al", "Al", "Al", "Al", "Al", "Al", "Al", "Ti", "Ti", "Ti", "Ti", "Al", "Al", "Al", "Al", "Al", "Al", "Al", "Al", "Ti", "Ti"], "cartesian_positions_angstrom": [[-6.9, -2.76, -12.849], [-0.429, -0.447, -12.775], [-2.175, 1.602, -12.53], [-5.135, -4.814, -12.698], [-9.982, -4.804, -11.98], [-5.545, -0.379, -12.008], [-3.988, -2.589, -11.915], [-8.46, -6.951, -11.69], [-4.443, 1.934, -11.042], [-8.903, -2.462, -11.031], [-7.583, -4.642, -10.348], [-3.285, -0.491, -10.48], [-6.157, -2.241, -10.4], [-0.786, 0.204, -10.134], [-4.775, -4.456, -9.845], [-10.536, -4.302, -9.444], [-1.477, 2.021, -8.541], [-4.582, 2.235, -8.552], [-2.99, 3.308, -8.533], [-6.288, -1.125, -8.518], [-9.161, -5.422, -8.456], [-3.071, -1.066, -8.464], [-6.129, -5.388, -8.451], [-4.621, -2.112, -8.438], [-7.631, -6.456, -8.415], [-7.807, -2.316, -8.437], [-4.616, 1.091, -6.999], [-10.752, -3.295, -6.914], [-6.173, -0.007, -6.994], [-3.08, 0.004, -6.959], [-1.519, 1.069, -6.92], [0.021, -0.023, -6.931], [-4.617, -3.244, -6.912], [-6.141, -4.336, -6.913], [-9.202, -4.381, -6.887], [-7.698, -3.298, -6.864], [-7.686, -2.167, -5.374], [-9.234, -5.468, -5.37], [-4.613, -2.16, -5.382], [-6.148, -5.443, -5.382], [-4.63, 2.173, -5.416], [-6.154, -1.07, -5.41], [-1.536, 2.163, -5.388], [-3.078, -1.074, -5.396], [-7.682, -6.534, -5.38], [-3.074, 3.249, -5.395], [-6.157, 0.0, -3.848], [-7.696, -3.265, -3.848], [-3.079, 0.0, -3.848], [-4.618, -3.265, -3.848], [-3.079, 4.354, -3.848], [-4.618, 1.088, -3.848], [-9.236, -4.354, -3.848], [-1.539, 1.088, -3.848], [-6.157, -4.354, -3.848], [-10.775, -3.265, -3.848], [-4.618, 2.177, -2.309], [-6.157, -1.088, -2.309], [-1.539, 2.177, -2.309], [-3.079, -1.088, -2.309], [-7.696, -6.531, -2.309], [-3.079, 3.265, -2.309], [-7.696, -2.177, -2.309], [-9.236, -5.442, -2.309], [-4.618, -2.177, -2.309], [-6.157, -5.442, -2.309], [-3.079, 4.354, -0.77], [-4.618, 1.088, -0.77], [-9.236, -4.354, -0.77], [-1.539, 1.088, -0.77], [-6.157, -4.354, -0.77], [-10.775, -3.265, -0.77], [-6.157, 0.0, -0.77], [-7.696, -3.265, -0.77], [-3.079, 0.0, -0.77], [-4.618, -3.265, -0.77], [-7.696, -6.531, 0.77], [-3.079, 3.265, 0.77], [-7.696, -2.177, 0.77], [-9.236, -5.442, 0.77], [-4.618, -2.177, 0.77], [-6.157, -5.442, 0.77], [-4.618, 2.177, 0.77], [-6.157, -1.088, 0.77], [-10.775, -6.531, 0.77], [-3.079, -1.088, 0.77], [-6.157, -4.354, 2.309], [-10.775, -3.265, 2.309], [-6.157, 0.0, 2.309], [-7.696, -3.265, 2.309], [-3.079, 0.0, 2.309], [-4.618, -3.265, 2.309], [-3.079, 4.354, 2.309], [-4.618, 1.088, 2.309], [-9.236, -4.354, 2.309], [-1.539, 1.088, 2.309], [-4.618, -2.177, 3.848], [-6.157, -5.442, 3.848], [-4.618, 2.177, 3.848], [-6.157, -1.088, 3.848], [-1.539, 2.177, 3.848], [-3.079, -1.088, 3.848], [-7.696, -6.531, 3.848], [-3.079, 3.265, 3.848], [-7.696, -2.177, 3.848], [-9.236, -5.442, 3.848], [-3.074, 0.002, 5.38], [-4.614, -3.277, 5.381], [-3.071, 4.364, 5.379], [-4.621, 1.075, 5.375], [-9.236, -4.341, 5.401], [-1.535, 1.094, 5.406], [-6.162, -4.359, 5.39], [-10.776, -3.253, 5.391], [-6.161, -0.012, 5.394], [-7.694, -3.259, 5.403], [-4.606, 2.168, 6.889], [-3.08, 3.247, 6.9], [-4.639, -2.211, 6.92], [-6.155, -1.111, 6.927], [-6.164, -5.452, 6.925], [-3.077, -1.114, 6.92], [-10.75, -6.504, 6.957], [-7.697, -2.188, 6.968], [-7.715, -6.52, 6.949], [-9.23, -5.404, 6.958], [-3.064, 0.083, 8.382], [-3.096, 4.328, 8.429], [-4.604, 1.11, 8.435], [-4.63, -3.271, 8.475], [-6.16, -4.392, 8.491], [-10.837, -3.241, 8.468], [-1.515, 1.174, 8.52], [-7.679, -3.202, 8.582], [-6.024, -0.227, 8.599], [-9.287, -4.304, 8.585], [-3.152, -2.156, 9.378], [-8.934, -6.587, 9.961], [-3.439, 2.076, 9.952], [-8.401, -1.865, 10.064], [-5.778, -2.475, 10.353], [-1.569, 0.042, 10.434], [-11.1, -4.661, 11.045], [-6.762, 0.075, 11.1], [-8.41, -4.448, 11.684], [-4.053, -0.348, 11.477], [-10.104, -2.365, 11.95], [-5.299, 2.111, 11.938], [-2.577, 1.933, 12.647], [-7.392, -2.184, 12.754], [-5.782, -4.34, 12.662], [-0.774, -0.085, 12.909], [-10.439, -4.303, 13.796], [-5.828, 0.051, 13.684], [-4.475, -2.251, 13.562], [-9.056, -6.539, 13.716], [-7.832, -4.244, 14.553], [-3.17, 0.024, 14.467], [-9.371, -2.052, 14.623], [-4.662, 2.239, 14.609], [-1.938, 2.381, 15.479], [-6.552, -1.947, 15.426], [-5.156, -4.215, 15.527], [-0.523, 0.142, 15.565], [-8.349, -6.188, 16.446], [-3.76, -1.848, 16.316], [-5.419, 0.256, 16.416], [-10.028, -4.097, 16.494], [-8.787, -1.77, 17.402], [-4.196, 2.566, 17.35], [-7.255, -3.972, 17.304], [-2.675, 0.384, 17.262], [-9.048, -8.175, 18.283], [-4.44, -3.863, 18.238], [-6.126, -1.762, 18.128], [-10.762, -6.107, 18.222]]}}, {"contact_face": "(111)", "contact_strains_percent": [3.3, -6.4], "area_angstrom2": 67.0, "formula": "C70Al36Si69Ti20", "electron_barrier_eV": 0.61, "hole_barrier_eV": 1.61, "interface_energy_J_per_m2": 2.48, "rough_electron_barriers_at_the_semiconductors_upper_and_lower_faces_from_the_field_in_its_middle_eV": [0.78, 0.45], "k_mesh": [6, 2, 1], "largest_force_eV_per_angstrom": 0.074, "relaxation_settled": true, "thickest_mixed_layer_angstrom": 0.0, "contact_atoms": 56, "contact_atoms_over_3.6_angstrom_from_the_semiconductors": 35, "structure_from_the_learned_potential": {"lattice_angstrom": [[3.079, 4.354, 0.0], [-9.236, 8.707, 0.0], [-0.837, 3.21, 34.765]], "species": ["Ti", "Ti", "Al", "Al", "Al", "Al", "Al", "Al", "Ti", "Al", "Ti", "Al", "Al", "Al", "Ti", "Ti", "C", "C", "Si", "C", "C", "C", "Si", "Si", "Si", "Si", "Si", "C", "C", "Si", "Si", "Si", "C", "C", "C", "Si", "C", "C", "Si", "C", "C", "C", "Si", "Si", "Si", "C", "C", "Si", "Si", "C", "C", "Si", "C", "Si", "Si", "Si", "C", "Si", "C", "Si", "C", "Si", "C", "Si", "C", "Si", "C", "Si", "C", "Si", "C", "Si", "C", "Si", "C", "Si", "C", "Si", "C", "Si", "C", "Si", "C", "Si", "C", "Si", "C", "Si", "C", "Si", "C", "Si", "C", "Si", "C", "Si", "C", "Si", "C", "Si", "C", "Si", "C", "Si", "C", "Si", "C", "Si", "C", "Si", "C", "Si", "C", "Si", "C", "Si", "C", "Si", "C", "Si", "C", "Si", "C", "Si", "C", "Si", "C", "Si", "C", "Si", "C", "Si", "C", "Si", "C", "C", "Si", "C", "Si", "C", "Si", "C", "Si", "Si", "C", "C", "Si", "Si", "Si", "Si", "C", "C", "C", "C", "Si", "Al", "Al", "Ti", "Ti", "Ti", "Ti", "Al", "Al", "Al", "Al", "Al", "Al", "Ti", "Ti", "Al", "Al", "Ti", "Ti", "Al", "Al", "Al", "Al", "Al", "Al", "Al", "Al", "Ti", "Ti", "Ti", "Ti", "Al", "Al", "Al", "Al", "Al", "Al", "Al", "Al", "Ti", "Ti"], "cartesian_positions_angstrom": [[-3.772, 6.878, -15.683], [2.402, 4.689, -15.602], [-2.373, 9.145, -15.521], [0.696, 2.624, -15.417], [-2.654, 4.609, -14.834], [-1.065, 6.781, -14.748], [-5.742, 11.147, -14.529], [-7.324, 9.055, -14.43], [-1.658, 2.471, -13.761], [-6.034, 6.607, -13.594], [-4.672, 8.874, -13.479], [0.012, 4.554, -13.451], [-3.165, 6.552, -13.259], [2.694, 4.553, -13.012], [-4.513, 4.275, -12.878], [-7.689, 10.762, -11.908], [-0.066, 3.344, -11.7], [-6.109, 7.662, -11.635], [-4.631, 10.94, -11.615], [-3.111, 3.218, -11.574], [-3.083, 7.684, -11.546], [-6.159, 12.014, -11.52], [-1.504, 6.434, -11.476], [-4.634, 6.581, -11.379], [-1.533, 2.194, -11.382], [-6.152, 8.744, -10.09], [-0.002, 4.315, -10.064], [-7.702, 9.798, -10.045], [-4.608, 9.833, -10.04], [-3.081, 4.308, -10.017], [-3.094, 8.734, -10.007], [-9.224, 8.704, -9.996], [-1.554, 5.383, -9.966], [-4.606, 5.41, -9.955], [1.532, 5.406, -9.947], [-7.688, 10.877, -8.51], [-6.146, 7.639, -8.512], [-0.002, 3.249, -8.5], [-4.609, 10.904, -8.481], [-3.082, 7.624, -8.474], [-3.087, 3.245, -8.464], [-6.154, 11.971, -8.463], [-1.55, 6.525, -8.451], [-4.619, 6.542, -8.439], [-1.544, 2.164, -8.432], [-7.696, 9.801, -6.945], [-4.611, 9.806, -6.942], [-6.154, 8.719, -6.95], [-0.0, 4.343, -6.94], [-1.544, 5.432, -6.927], [-4.618, 5.444, -6.919], [-3.084, 4.348, -6.924], [1.537, 5.432, -6.913], [0.005, -0.003, -6.925], [-3.08, 8.713, -6.925], [-4.615, 10.888, -5.392], [-6.155, 7.627, -5.402], [-1.54, 6.527, -5.385], [-3.082, 3.262, -5.388], [-4.619, 6.536, -5.382], [-3.078, 7.619, -5.39], [-7.695, 10.882, -5.395], [-6.155, 11.972, -5.388], [-1.541, 2.174, -5.381], [-0.002, 3.262, -5.396], [-6.157, 8.708, -3.848], [-4.618, 9.796, -3.848], [-3.079, 4.354, -3.848], [-1.539, 5.442, -3.848], [-3.079, 8.708, -3.848], [-4.618, 5.442, -3.848], [-9.236, 8.708, -3.848], [-7.696, 9.796, -3.848], [0.0, 4.354, -3.848], [1.539, 5.442, -3.848], [-4.618, 10.884, -2.309], [-6.157, 7.619, -2.309], [-1.539, 6.531, -2.309], [-3.079, 3.265, -2.309], [-4.618, 6.531, -2.309], [-3.079, 7.619, -2.309], [-7.696, 10.884, -2.309], [-6.157, 11.973, -2.309], [-1.539, 2.177, -2.309], [0.0, 3.265, -2.309], [-6.157, 8.708, -0.77], [-4.618, 9.796, -0.77], [-3.079, 4.354, -0.77], [-1.539, 5.442, -0.77], [-3.079, 8.708, -0.77], [-4.618, 5.442, -0.77], [-9.236, 8.708, -0.77], [-7.696, 9.796, -0.77], [0.0, 4.354, -0.77], [1.539, 5.442, -0.77], [-4.618, 10.884, 0.77], [-6.157, 7.619, 0.77], [-1.539, 6.531, 0.77], [-3.079, 3.265, 0.77], [-4.618, 6.531, 0.77], [-3.079, 7.619, 0.77], [-7.696, 10.884, 0.77], [-6.157, 11.973, 0.77], [-1.539, 2.177, 0.77], [0.0, 3.265, 0.77], [-6.157, 8.708, 2.309], [-4.618, 9.796, 2.309], [-3.079, 4.354, 2.309], [-1.539, 5.442, 2.309], [-3.079, 8.708, 2.309], [-4.618, 5.442, 2.309], [-9.236, 8.708, 2.309], [-7.696, 9.796, 2.309], [0.0, 4.354, 2.309], [1.539, 5.442, 2.309], [-4.618, 10.884, 3.848], [-6.157, 7.619, 3.848], [-1.539, 6.531, 3.848], [-3.079, 3.265, 3.848], [-4.618, 6.531, 3.848], [-3.079, 7.619, 3.848], [-7.696, 10.884, 3.848], [-6.157, 11.973, 3.848], [-1.539, 2.177, 3.848], [0.0, 3.265, 3.848], [-6.173, 8.702, 5.378], [-4.624, 9.771, 5.352], [-3.074, 4.362, 5.41], [-1.526, 5.443, 5.392], [-3.072, 8.703, 5.374], [-4.619, 5.444, 5.39], [-9.237, 8.704, 5.4], [-7.705, 9.799, 5.411], [0.007, 4.362, 5.385], [1.543, 5.456, 5.413], [-3.063, 7.594, 6.876], [-4.611, 10.818, 6.886], [-6.199, 7.601, 6.904], [-4.631, 6.545, 6.931], [0.016, 3.28, 6.934], [-1.531, 6.54, 6.938], [-6.144, 11.916, 6.938], [-1.532, 2.206, 6.969], [1.537, 2.169, 6.976], [-3.077, 3.294, 6.995], [-4.592, 9.642, 8.355], [-0.025, 4.444, 8.431], [-9.182, 8.672, 8.443], [-6.188, 8.725, 8.438], [-3.006, 8.619, 8.456], [1.609, 5.485, 8.504], [-1.544, 5.497, 8.488], [-4.692, 5.541, 8.507], [-7.719, 9.807, 8.531], [-3.132, 4.477, 8.547], [-4.105, 10.863, 9.726], [0.376, 2.378, 9.915], [-4.529, 6.996, 10.132], [-1.592, 6.63, 10.27], [1.56, 4.786, 10.414], [-7.671, 8.859, 10.858], [-6.376, 11.222, 11.11], [-3.331, 4.6, 11.093], [-0.643, 4.578, 11.883], [-5.022, 8.981, 11.907], [-2.129, 2.384, 11.974], [-6.492, 6.761, 12.116], [0.607, 2.315, 12.724], [-2.369, 8.838, 12.863], [-3.744, 6.563, 12.762], [2.387, 4.355, 12.934], [-5.601, 10.801, 13.825], [-2.544, 4.253, 13.835], [-1.164, 6.522, 13.758], [-7.333, 8.743, 13.771], [-6.046, 6.357, 14.708], [0.09, 4.19, 14.641], [-4.526, 8.541, 14.623], [-1.438, 2.008, 14.674], [1.333, 1.873, 15.594], [-1.697, 8.377, 15.574], [-3.414, 6.312, 15.541], [2.707, 4.143, 15.648], [-6.637, 8.265, 16.484], [-0.443, 6.057, 16.498], [-2.153, 3.973, 16.508], [-5.275, 10.543, 16.502], [-3.978, 8.194, 17.317], [-0.895, 1.653, 17.463], [-5.504, 6.014, 17.379], [0.634, 3.85, 17.485], [-5.822, 12.415, 18.382], [-2.729, 5.836, 18.245], [-1.334, 8.086, 18.34], [-7.519, 10.338, 18.431]]}, "structure_relaxed_in_r2scan": {"lattice_angstrom": [[3.079, 4.354, 0.0], [-9.236, 8.707, 0.0], [-0.802, 3.243, 34.799]], "species": ["Ti", "Ti", "Al", "Al", "Al", "Al", "Al", "Al", "Ti", "Al", "Ti", "Al", "Al", "Al", "Ti", "Ti", "C", "C", "Si", "C", "C", "C", "Si", "Si", "Si", "Si", "Si", "C", "C", "Si", "Si", "Si", "C", "C", "C", "Si", "C", "C", "Si", "C", "C", "C", "Si", "Si", "Si", "C", "C", "Si", "Si", "C", "C", "Si", "C", "Si", "Si", "Si", "C", "Si", "C", "Si", "C", "Si", "C", "Si", "C", "Si", "C", "Si", "C", "Si", "C", "Si", "C", "Si", "C", "Si", "C", "Si", "C", "Si", "C", "Si", "C", "Si", "C", "Si", "C", "Si", "C", "Si", "C", "Si", "C", "Si", "C", "Si", "C", "Si", "C", "Si", "C", "Si", "C", "Si", "C", "Si", "C", "Si", "C", "Si", "C", "Si", "C", "Si", "C", "Si", "C", "Si", "C", "Si", "C", "Si", "C", "Si", "C", "Si", "C", "Si", "C", "Si", "C", "Si", "C", "Si", "C", "C", "Si", "C", "Si", "C", "Si", "C", "Si", "Si", "C", "C", "Si", "Si", "Si", "Si", "C", "C", "C", "C", "Si", "Al", "Al", "Ti", "Ti", "Ti", "Ti", "Al", "Al", "Al", "Al", "Al", "Al", "Ti", "Ti", "Al", "Al", "Ti", "Ti", "Al", "Al", "Al", "Al", "Al", "Al", "Al", "Al", "Ti", "Ti", "Ti", "Ti", "Al", "Al", "Al", "Al", "Al", "Al", "Al", "Al", "Ti", "Ti"], "cartesian_positions_angstrom": [[-3.74, 6.834, -15.67], [2.415, 4.636, -15.622], [-2.37, 9.108, -15.508], [0.728, 2.571, -15.49], [-2.64, 4.569, -14.821], [-1.039, 6.744, -14.746], [-5.756, 11.113, -14.554], [-7.307, 9.013, -14.463], [-1.56, 2.43, -13.824], [-6.015, 6.606, -13.606], [-4.63, 8.874, -13.496], [0.114, 4.523, -13.508], [-3.149, 6.529, -13.241], [2.768, 4.551, -13.011], [-4.475, 4.247, -12.905], [-7.682, 10.809, -11.9], [-0.076, 3.348, -11.725], [-6.092, 7.642, -11.633], [-4.616, 10.906, -11.615], [-3.131, 3.214, -11.525], [-3.093, 7.684, -11.519], [-6.129, 12.01, -11.516], [-1.543, 6.475, -11.452], [-4.633, 6.543, -11.382], [-1.564, 2.177, -11.425], [-6.15, 8.746, -10.094], [-0.005, 4.324, -10.076], [-7.701, 9.806, -10.05], [-4.614, 9.838, -10.022], [-3.092, 4.315, -10.0], [-3.107, 8.742, -9.99], [-9.22, 8.709, -9.995], [-1.56, 5.386, -9.971], [-4.614, 5.413, -9.923], [1.533, 5.412, -9.968], [-7.689, 10.884, -8.508], [-6.153, 7.645, -8.508], [-0.006, 3.252, -8.511], [-4.615, 10.91, -8.478], [-3.084, 7.624, -8.463], [-3.088, 3.243, -8.454], [-6.158, 11.98, -8.46], [-1.553, 6.525, -8.448], [-4.625, 6.548, -8.427], [-1.546, 2.164, -8.444], [-7.698, 9.805, -6.944], [-4.614, 9.809, -6.937], [-6.157, 8.722, -6.95], [-0.002, 4.344, -6.946], [-1.547, 5.431, -6.926], [-4.621, 5.446, -6.908], [-3.088, 4.349, -6.919], [1.536, 5.434, -6.919], [0.003, 0.001, -6.925], [-3.083, 8.716, -6.92], [-4.617, 10.888, -5.39], [-6.157, 7.628, -5.4], [-1.542, 6.527, -5.384], [-3.082, 3.261, -5.386], [-4.621, 6.536, -5.378], [-3.079, 7.62, -5.388], [-7.695, 10.884, -5.394], [-6.157, 11.974, -5.387], [-1.542, 2.173, -5.384], [-0.003, 3.263, -5.399], [-6.157, 8.708, -3.848], [-4.618, 9.796, -3.848], [-3.079, 4.354, -3.848], [-1.539, 5.442, -3.848], [-3.079, 8.708, -3.848], [-4.618, 5.442, -3.848], [-9.236, 8.708, -3.848], [-7.696, 9.796, -3.848], [0.0, 4.354, -3.848], [1.539, 5.442, -3.848], [-4.618, 10.884, -2.309], [-6.157, 7.619, -2.309], [-1.539, 6.531, -2.309], [-3.079, 3.265, -2.309], [-4.618, 6.531, -2.309], [-3.079, 7.619, -2.309], [-7.696, 10.884, -2.309], [-6.157, 11.973, -2.309], [-1.539, 2.177, -2.309], [0.0, 3.265, -2.309], [-6.157, 8.708, -0.77], [-4.618, 9.796, -0.77], [-3.079, 4.354, -0.77], [-1.539, 5.442, -0.77], [-3.079, 8.708, -0.77], [-4.618, 5.442, -0.77], [-9.236, 8.708, -0.77], [-7.696, 9.796, -0.77], [0.0, 4.354, -0.77], [1.539, 5.442, -0.77], [-4.618, 10.884, 0.77], [-6.157, 7.619, 0.77], [-1.539, 6.531, 0.77], [-3.079, 3.265, 0.77], [-4.618, 6.531, 0.77], [-3.079, 7.619, 0.77], [-7.696, 10.884, 0.77], [-6.157, 11.973, 0.77], [-1.539, 2.177, 0.77], [0.0, 3.265, 0.77], [-6.157, 8.708, 2.309], [-4.618, 9.796, 2.309], [-3.079, 4.354, 2.309], [-1.539, 5.442, 2.309], [-3.079, 8.708, 2.309], [-4.618, 5.442, 2.309], [-9.236, 8.708, 2.309], [-7.696, 9.796, 2.309], [0.0, 4.354, 2.309], [1.539, 5.442, 2.309], [-4.618, 10.884, 3.848], [-6.157, 7.619, 3.848], [-1.539, 6.531, 3.848], [-3.079, 3.265, 3.848], [-4.618, 6.531, 3.848], [-3.079, 7.619, 3.848], [-7.696, 10.884, 3.848], [-6.157, 11.973, 3.848], [-1.539, 2.177, 3.848], [0.0, 3.265, 3.848], [-6.17, 8.712, 5.378], [-4.622, 9.778, 5.346], [-3.074, 4.362, 5.412], [-1.529, 5.445, 5.389], [-3.076, 8.698, 5.376], [-4.624, 5.44, 5.388], [-9.235, 8.712, 5.398], [-7.704, 9.808, 5.409], [0.004, 4.367, 5.383], [1.543, 5.46, 5.411], [-3.075, 7.589, 6.875], [-4.606, 10.837, 6.871], [-6.194, 7.621, 6.903], [-4.644, 6.544, 6.925], [0.013, 3.297, 6.933], [-1.541, 6.541, 6.934], [-6.139, 11.936, 6.935], [-1.529, 2.21, 6.965], [1.541, 2.187, 6.97], [-3.081, 3.288, 6.997], [-4.595, 9.67, 8.326], [-0.019, 4.46, 8.445], [-9.169, 8.689, 8.441], [-6.173, 8.735, 8.459], [-3.052, 8.587, 8.473], [1.618, 5.486, 8.506], [-1.551, 5.5, 8.485], [-4.707, 5.515, 8.488], [-7.714, 9.837, 8.535], [-3.138, 4.479, 8.554], [-4.106, 10.861, 9.705], [0.337, 2.373, 9.906], [-4.512, 6.784, 10.176], [-1.619, 6.611, 10.289], [1.577, 4.738, 10.424], [-7.707, 8.837, 10.732], [-6.356, 11.178, 11.155], [-3.304, 4.508, 11.123], [-0.638, 4.533, 11.89], [-5.05, 8.922, 11.888], [-2.106, 2.324, 12.013], [-6.583, 6.731, 12.121], [0.618, 2.282, 12.734], [-2.397, 8.807, 12.835], [-3.766, 6.516, 12.788], [2.377, 4.318, 12.946], [-5.638, 10.747, 13.882], [-2.541, 4.203, 13.856], [-1.173, 6.487, 13.766], [-7.348, 8.694, 13.782], [-6.051, 6.319, 14.726], [0.109, 4.165, 14.65], [-4.534, 8.497, 14.632], [-1.417, 1.979, 14.696], [1.339, 1.836, 15.619], [-1.699, 8.35, 15.572], [-3.411, 6.276, 15.564], [2.715, 4.109, 15.676], [-6.625, 8.242, 16.514], [-0.427, 6.046, 16.505], [-2.121, 3.954, 16.52], [-5.25, 10.515, 16.544], [-3.959, 8.175, 17.345], [-0.874, 1.634, 17.466], [-5.475, 6.001, 17.406], [0.661, 3.824, 17.49], [-5.791, 12.388, 18.407], [-2.703, 5.826, 18.256], [-1.305, 8.073, 18.37], [-7.498, 10.309, 18.478]]}}], "notes_on_the_results": {"notes": ["the search could add or remove atoms at the chemical potentials given, as if from a reservoir, and the interface energy includes what that gained; had the two crystals been their only source, with pure elements left over, the same cells would give 2.65 J/m², or less if those elements reacted in turn"]}, "run_times": ["structure search with the learned potential PET-MAD, 2 runs (176 to 195 atoms): 628 to 1,330 s each on 16 vCPUs (AMD EPYC, Intel Xeon).", "r²SCAN relaxation in our DFT code, 2 runs (176 to 195 atoms): 326 to 560 s each on 16 vCPUs (Intel Xeon).", "r²SCAN single point in our DFT code (176 atoms): 497 s on 16 vCPUs (Intel Xeon).", "r²SCAN single point in our DFT code (195 atoms): 165 s on 16 vCPUs (Intel Xeon)."]}